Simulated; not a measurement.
{"formula": "RbPaO2S", "space_group": "P4mm", "property": "refractive index and optical absorption", "method": {"name": "r²SCAN by independent particles, moved to HSE06's gap, without excitons, local fields, phonons or spin–orbit coupling", "program": "dft", "known_error": "In our tests on 54 crystals with direct gaps over 1.2 eV, it missed the refractive index measured below the gap by 3% on average, while Abbe numbers were about a quarter too high, and absorption near the edge was often only half the measured."}, "notes": ["If p, d or f levels of Pa form a band edge, spin–orbit coupling mixes them, which can brighten a weak or forbidden transition, though not one that parity forbids, and can shrink the spread between polarisations. r²SCAN misplaces the f levels of Pa, so the transitions from or to them are unreliable.", "The onsets share the error of HSE06's gap. In our three tests on gaps that end in an empty f level, HSE06 without spin–orbit coupling lay 0 to 1.1 eV above the measured optical gap.", "The remaining notes are on the crystal's structure and ground state.", "Few compounds of Pa have been made, so a missing competing phase is likelier than usual.", "Where empty 5f levels set the gap, that in r²SCAN can be far narrower than a hybrid functional's, and we haven't tested it against measurement.", "With spin–orbit coupling a gap in r²SCAN is usually too narrow, so it needn't be nearer the real one than the gap without."], "caution": "Some of these results are doubtful; see the notes after them.", "values": {"refractive_index_at_long_wavelengths": 2.15, "electronic_permittivity": 4.61, "refractive_index_at_589_nm": 2.24, "refractive_index_at_589_nm_by_polarisation": {"across c": 2.12, "along c": 2.47}, "birefringence_at_long_wavelengths": 0.26, "birefringence_at_589_nm": 0.344, "abbe_number": 15, "onset_of_direct_absorption_at_1_per_μm_eV": 3.46, "onset_above_band_gap_eV": 0.03, "onset_of_direct_absorption_at_10_per_μm_eV": 3.66, "direct_absorption_at_589_nm_per_μm": 0, "efficiency_of_an_ideal_solar_cell_0.5_μm_thick_by_direct_absorption_percent": 1.4}, "structure": {"cell": {"a": 4.351, "c": 5.455}, "sites": [["Rb", "1a", 0, 0, 0], ["Pa", "1b", 0.5, 0.5, 0.4434], ["O", "2c", 0.5, 0, 0.4283], ["S", "1b", 0.5, 0.5, 0.9358]], "relaxed_in": "r²SCAN", "starting_structure": "a calculated one from the Alexandria database"}, "ground_state": {"method": "r²SCAN", "program": "dft", "energy_above_hull_meV_per_atom": 55, "magnetic_order": "none"}, "notes_on_the_results": {"notes": ["Every transition is moved up by 1.04 eV, which makes the least direct gap 3.43 eV, as in HSE06. That is also its band gap.", "The transition across r²SCAN's least direct gap, at A, is weak: its Kane energy 2|p|²/m is 0.05 eV, as a mean over polarisations (0.07 across c and 0.00 along c). That is summed over the 2 transitions within about 0.03 eV of the lowest. The first transition at that point whose mean Kane energy is 1 eV or more lies 0.04 eV higher.", "Some polarisation reaches 1 per μm at 3.45 eV, and at 3.54 eV all of them do, a spread of 0.09 eV. By axis, it is first reached at 3.54 eV across c and 3.45 eV along c.", "Up to 10 eV, the mean ε₂, smoothed by 0.1 eV, has peaks of 5.0 at 4.2 eV, 3.6 at 5.4 eV, 5.4 at 7.2 eV and 6.0 at 8.2 eV.", "Spin–orbit coupling, which is left out, narrows the least direct gap by 0.24 eV, and may move the onsets by as much. A solar cell's efficiency could be far from this one."]}, "run_times": {"this_property": ["HSE06 single point with band energies (5 atoms, 108 k-points, bands at 4 k-points): 35 s on 16 vCPUs (Intel Xeon).", "r²SCAN single point with independent-particle optics (5 atoms, 150 k-points, 75-point k-mesh for the optics, 53 bands, k·p interpolation between the k-points): 29 s on 4 vCPUs (Intel Xeon).", "r²SCAN single point with independent-particle optics (5 atoms, 150 k-points, 1 k-point for the optics, 21 empty bands): 11 s on 4 vCPUs (Intel Xeon).", "Together these used 12 vCPU-minutes."]}}